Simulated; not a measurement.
{"material": "amorphous SiO₂/largely crystalline HfO₂ with an oxide layer of 75% Po and 25% Ga", "family": "dipole layers between amorphous silica and largely crystalline hafnia", "design": {"dopant": "Po", "codopant": "Ga", "share": 25}, "added_cations_1e14_per_cm2": {"Ga": 1.81, "Po": 5.44}, "method": "Learned potentials made this structure. NEP89 quenched the two films, and PET-MAD relaxed them, and then, with every mass set to 25 u, melted the middle of the stack at 5000 K, held it at 3200 K for 4.5 ps, cooled it to 1400 K in 9 ps and then to 100 K, and relaxed it. r²SCAN at 500 eV (PAW, Γ point, dipole correction) then relaxed it for up to 12 steps, towards 0.12 eV/Å. Atoms tagged 0 stayed where the potentials put them, and those tagged 2 moved as one body. The undoped stacks' and crystalline oxides' values were calculated beforehand in the DFT code, with the same PAW files. A threshold shift is the vacuum step of a blank, which is the same stack with a layer of HfO₂, less this stack's.", "check_against_measurements": "This method missed its check: for six elements, differences between mean shifts were 0.32 V off, where 0.25 was allowed and predicting no change gives 0.44. That supports a large change's direction, and not its size. The other quantities are unchecked. No measured shift was compared for Ga. No measured shift was compared for Po.", "limits": "There is no silicon channel, gate metal or fixed charge, and the layer was put at the interface by hand. The potentials have no explicit long-range electrostatics. PET-MAD's energies favour large dipoles more than r²SCAN's do, so it probably exaggerates differences between layers. The slab's free faces can set its gap. The melt's height is fixed by an assumed volume for each oxide, which the added thickness mostly repeats.", "note": "This is one small glass. Its step scatters from glass to glass by 0.6 to 1.2 V, depending on the layer, so only the mean of many is a prediction. A state's shares are as the DFT code divides it among the atoms, and another division would give other shares.", "zero_of_the_shifts": "The blank only adds HfO₂ to HfO₂, which should shift nothing, yet its vacuum step lies 0.26 ± 0.05 V from that of the stack with no layer, for an unknown cause. So the zero of these shifts is unsure by about that much, and those from the blank were mostly more negative than the measured ones.", "threshold_shift_of_all_cells_V": {"mean": -0.705, "standard_error": 0.066, "cells": 123, "mean_from_the_stack_with_no_layer": -0.446}, "r2SCAN": {"vacuum_step_hafnia_less_silica_eV": -0.296, "slab_gap_eV": 2.539, "highest_filled_state_shares": {"Si": 0.0, "O": 0.95, "Hf": 0.05, "Po": 0.0, "Ga": 0.0}, "lowest_empty_state_shares": {"Si": 0.01, "O": 0.44, "Hf": 0.01, "Po": 0.53, "Ga": 0.0}, "threshold_shift_V": -1.499, "largest_force_left_eV_per_angstrom": 0.373, "dopants": {"Ga": {"effective_coordination_number": 3.95, "oxygen_bond_angstrom": 1.854, "share_of_its_oxygens_on_Si": 0.25, "share_of_its_oxygens_on_Hf": 0.62}, "Po": {"effective_coordination_number": 3.71, "oxygen_bond_angstrom": 2.077, "share_of_its_oxygens_on_Si": 0.29, "share_of_its_oxygens_on_Hf": 0.57}}, "Si_O_Si_bridges": 44, "oxygens_on_one_Si": 8, "O_O_bonds": 0}, "structure_from_the_learned_potentials": {"cell_angstrom": [10.5, 10.5, 29.0], "elements": "Si O O Si O O Si O O O O O O O O O O O Si Si O Si O O O O Si Si O O Si O O Si Si O Si O Si Si O O O O Si Si O O O O O O O Si Si O O O Si Si Si O O Si O O O Si O O O Si O O O O Hf O O O O Hf O O O O Hf O O O O O O Hf O Hf O O Hf O O O O Hf Hf Hf Hf Hf O Hf Hf Hf Hf O Hf Hf Hf O Hf O O O O Hf O Hf O O O O O O O O O O Hf O O Hf O Hf O O O O O O O Po O O Po O Ga Po Po O O Po O O O O O Po Ga", "tags": "00100110100011011001000010011011101100100111100001101101110010010111010111121121111211222212122221221222112121112122112211122111221212221122211211111111111111111111111", "positions_angstrom": [[9.808, 4.388, 5.989], [6.827, 3.411, 7.783], [9.77, 6.999, 12.159], [0.954, 9.727, 6.436], [6.502, 7.398, 5.44], [4.997, 6.93, 9.836], [3.038, 4.524, 9.233], [2.878, 5.903, 8.345], [8.564, 7.5, 9.79], [0.759, 0.532, 5.451], [5.803, 4.938, 5.992], [9.678, 7.114, 7.444], [6.01, 5.861, 12.121], [2.136, 1.942, 11.57], [9.866, 4.404, 7.604], [3.051, 8.354, 9.238], [8.768, 1.443, 11.761], [4.779, 7.23, 7.277], [6.358, 0.833, 6.424], [8.392, 0.05, 11.008], [8.28, 4.0, 5.595], [10.03, 7.358, 5.881], [0.396, 3.266, 5.496], [7.738, 0.859, 7.323], [6.202, 4.653, 9.935], [0.888, 8.255, 5.755], [6.811, 3.658, 6.186], [9.918, 6.965, 10.54], [1.834, 10.006, 10.901], [4.859, 0.7, 7.14], [10.459, 4.187, 9.101], [2.635, 7.721, 11.91], [5.968, 1.636, 12.704], [3.263, 0.778, 7.575], [5.813, 3.391, 9.045], [3.672, 4.922, 10.72], [3.914, 7.117, 8.62], [10.159, 9.804, 7.458], [5.714, 1.042, 11.229], [6.037, 6.415, 6.636], [4.265, 3.652, 8.602], [10.015, 1.809, 14.916], [5.887, 2.06, 9.972], [1.565, 3.853, 9.17], [5.195, 5.614, 10.745], [0.844, 1.93, 6.301], [7.196, 6.24, 7.794], [6.655, 10.052, 5.443], [10.175, 5.834, 5.314], [10.374, 3.255, 12.513], [10.218, 5.483, 10.038], [2.39, 1.992, 6.864], [0.651, 7.887, 10.1], [2.82, 0.783, 10.7], [7.415, 8.677, 5.838], [8.935, 9.398, 11.988], [9.592, 3.072, 9.914], [3.077, 1.052, 9.14], [9.21, 0.554, 7.97], [8.287, 7.394, 8.212], [9.119, 3.014, 11.467], [6.299, 2.237, 5.58], [8.869, 8.301, 5.193], [2.082, 8.448, 10.54], [10.222, 1.77, 7.501], [8.174, 5.311, 13.767], [6.794, 10.36, 10.96], [6.98, 4.736, 12.878], [7.6, 8.695, 7.48], [9.028, 0.191, 9.536], [2.43, 9.941, 7.104], [9.477, 8.329, 13.096], [3.061, 0.294, 19.957], [4.759, 0.114, 14.73], [4.819, 5.326, 18.074], [6.358, 9.102, 23.796], [3.009, 9.407, 18.421], [2.942, 5.45, 20.18], [2.859, 9.105, 23.798], [9.428, 2.94, 19.726], [7.886, 5.121, 18.388], [9.836, 9.555, 18.406], [0.351, 8.943, 13.68], [4.604, 6.7, 21.793], [6.254, 7.962, 19.209], [9.923, 5.852, 19.977], [4.602, 2.702, 23.369], [9.856, 6.663, 23.754], [1.106, 9.424, 21.984], [2.856, 3.85, 23.807], [2.112, 1.442, 14.391], [6.354, 1.409, 23.74], [9.741, 5.842, 15.977], [2.856, 0.039, 22.264], [1.098, 1.454, 21.784], [6.358, 0.04, 22.267], [4.602, 1.449, 21.784], [6.296, 8.473, 16.255], [9.857, 0.044, 22.27], [9.858, 9.107, 23.802], [0.999, 8.523, 18.642], [4.607, 9.422, 21.978], [8.106, 1.453, 21.788], [4.608, 7.956, 23.374], [1.21, 1.46, 16.283], [8.053, 1.461, 19.696], [1.104, 2.702, 23.374], [4.792, 6.527, 16.219], [6.351, 3.85, 23.797], [1.412, 6.741, 19.668], [6.252, 3.827, 17.578], [8.392, 1.305, 16.095], [8.109, 7.956, 23.375], [7.611, 0.126, 14.78], [6.354, 5.29, 22.273], [2.855, 5.291, 22.28], [2.848, 4.183, 17.434], [6.632, 5.737, 16.161], [1.107, 7.958, 23.379], [9.854, 1.411, 23.745], [6.336, 2.385, 15.987], [1.548, 2.649, 17.811], [6.269, 5.624, 20.257], [9.856, 5.293, 22.281], [8.109, 6.702, 21.792], [4.592, 6.693, 19.619], [4.301, 2.811, 18.068], [6.379, 0.326, 20.21], [8.107, 4.176, 21.987], [8.11, 9.425, 21.982], [5.907, 3.973, 13.782], [2.856, 6.663, 23.75], [8.68, 8.017, 18.359], [2.852, 1.408, 23.735], [1.105, 4.177, 21.992], [6.359, 6.66, 23.745], [7.891, 6.696, 19.661], [9.584, 0.043, 20.065], [4.602, 4.173, 21.982], [8.104, 2.704, 23.374], [9.854, 3.853, 23.806], [4.729, 1.37, 19.518], [1.597, 5.629, 18.022], [1.102, 6.704, 21.796], [3.974, 7.711, 17.655], [6.511, 2.697, 19.214], [1.877, 6.657, 14.699], [2.192, 10.37, 16.876], [7.814, 3.867, 11.774], [9.781, 4.244, 18.26], [7.778, 0.184, 17.901], [3.91, 4.763, 15.829], [0.632, 1.326, 13.029], [1.378, 3.864, 15.727], [8.101, 6.343, 15.261], [0.452, 5.122, 14.498], [2.49, 8.391, 13.881], [4.384, 7.627, 14.52], [3.032, 7.999, 19.985], [6.195, 9.25, 14.349], [4.266, 0.334, 11.275], [4.858, 10.369, 18.132], [10.066, 0.459, 16.985], [8.418, 7.956, 14.28], [8.368, 3.017, 17.185], [4.945, 2.263, 14.421], [6.402, 9.343, 17.96]]}, "structure_after_r2SCAN": {"cell_angstrom": [10.5, 10.5, 29.0], "elements": "Si O O Si O O Si O O O O O O O O O O O Si Si O Si O O O O Si Si O O Si O O Si Si O Si O Si Si O O O O Si Si O O O O O O O Si Si O O O Si Si Si O O Si O O O Si O O O Si O O O O Hf O O O O Hf O O O O Hf O O O O O O Hf O Hf O O Hf O O O O Hf Hf Hf Hf Hf O Hf Hf Hf Hf O Hf Hf Hf O Hf O O O O Hf O Hf O O O O O O O O O O Hf O O Hf O Hf O O O O O O O Po O O Po O Ga Po Po O O Po O O O O O Po Ga", "tags": "00100110100011011001000010011011101100100111100001101101110010010111010111121121111211222212122221221222112121112122112211122111221212221122211211111111111111111111111", "positions_angstrom": [[9.808, 4.388, 5.989], [6.827, 3.411, 7.783], [10.001, 7.134, 12.122], [0.954, 9.727, 6.436], [6.502, 7.398, 5.44], [4.998, 6.948, 9.822], [3.042, 4.525, 9.232], [2.878, 5.903, 8.345], [8.599, 7.503, 9.79], [0.759, 0.532, 5.451], [5.803, 4.938, 5.992], [9.678, 7.114, 7.444], [6.042, 5.961, 12.054], [2.19, 2.034, 11.494], [9.866, 4.404, 7.604], [3.095, 8.402, 9.174], [8.866, 1.53, 11.767], [4.779, 7.23, 7.277], [6.358, 0.833, 6.424], [8.444, 0.149, 11.034], [8.28, 4.0, 5.595], [10.03, 7.358, 5.881], [0.396, 3.266, 5.496], [7.738, 0.859, 7.323], [6.199, 4.661, 9.925], [0.888, 8.255, 5.755], [6.811, 3.658, 6.186], [10.002, 7.031, 10.499], [1.885, 10.054, 10.885], [4.859, 0.7, 7.14], [10.48, 4.226, 9.09], [2.723, 7.757, 11.802], [5.949, 1.849, 12.691], [3.263, 0.778, 7.575], [5.814, 3.398, 9.04], [3.683, 4.934, 10.714], [3.914, 7.117, 8.62], [10.159, 9.804, 7.458], [5.734, 1.134, 11.275], [6.037, 6.415, 6.636], [4.265, 3.652, 8.602], [10.249, 2.28, 14.816], [5.907, 2.064, 9.952], [1.574, 3.85, 9.153], [5.202, 5.639, 10.725], [0.844, 1.93, 6.301], [7.196, 6.24, 7.794], [6.655, 10.052, 5.443], [10.175, 5.834, 5.314], [10.467, 3.412, 12.382], [10.302, 5.537, 10.023], [2.39, 1.992, 6.864], [0.7, 7.964, 9.983], [2.868, 0.832, 10.696], [7.415, 8.677, 5.838], [9.05, 9.48, 11.934], [9.574, 3.135, 9.874], [3.135, 1.061, 9.136], [9.21, 0.554, 7.97], [8.287, 7.394, 8.212], [9.162, 3.104, 11.443], [6.299, 2.237, 5.58], [8.869, 8.301, 5.193], [2.126, 8.508, 10.469], [10.222, 1.77, 7.501], [8.281, 5.522, 13.566], [6.844, 10.458, 11.097], [7.044, 4.874, 12.817], [7.6, 8.695, 7.48], [9.012, 0.238, 9.535], [2.43, 9.941, 7.104], [9.718, 8.486, 13.033], [3.489, 0.643, 19.782], [5.123, 0.355, 14.818], [5.284, 5.681, 17.956], [6.798, 9.446, 23.566], [3.406, 9.793, 18.271], [3.354, 5.732, 19.79], [3.3, 9.448, 23.568], [9.937, 3.337, 19.718], [8.346, 5.475, 18.161], [10.235, 9.909, 18.193], [0.579, 9.179, 13.547], [5.045, 7.043, 21.563], [6.669, 8.302, 19.042], [10.339, 6.178, 19.794], [5.043, 3.045, 23.14], [10.296, 7.007, 23.524], [1.546, 9.768, 21.754], [3.296, 4.194, 23.577], [2.313, 1.701, 14.274], [6.794, 1.752, 23.51], [9.992, 5.864, 15.73], [3.297, 0.383, 22.034], [1.539, 1.797, 21.555], [6.798, 0.383, 22.038], [5.042, 1.792, 21.554], [6.637, 8.725, 16.149], [10.298, 0.387, 22.04], [10.298, 9.45, 23.572], [1.415, 8.894, 18.421], [5.048, 9.766, 21.748], [8.547, 1.796, 21.558], [5.048, 8.299, 23.144], [1.554, 1.939, 16.241], [8.523, 1.902, 19.462], [1.544, 3.045, 23.144], [5.103, 6.817, 16.096], [6.791, 4.194, 23.567], [1.798, 7.149, 19.466], [6.699, 4.164, 17.568], [8.679, 1.632, 15.984], [8.549, 8.299, 23.145], [7.984, 0.392, 14.614], [6.795, 5.634, 22.043], [3.295, 5.634, 22.05], [3.273, 4.645, 17.654], [6.908, 5.909, 15.992], [1.547, 8.301, 23.149], [10.295, 1.754, 23.515], [6.743, 2.687, 15.898], [1.946, 3.099, 17.824], [6.704, 5.969, 20.032], [10.297, 5.637, 22.051], [8.55, 7.045, 21.562], [5.034, 7.087, 19.453], [4.766, 3.152, 17.929], [6.862, 0.654, 19.957], [8.547, 4.519, 21.757], [8.551, 9.768, 21.752], [5.976, 4.173, 13.777], [3.297, 7.006, 23.521], [9.102, 8.354, 18.18], [3.292, 1.752, 23.505], [1.546, 4.52, 21.762], [6.8, 7.003, 23.515], [8.326, 7.024, 19.457], [10.003, 0.408, 19.824], [5.042, 4.516, 21.752], [8.545, 3.048, 23.144], [10.294, 4.196, 23.577], [5.192, 1.7, 19.381], [1.74, 5.976, 17.859], [1.543, 7.048, 21.567], [4.295, 8.027, 17.498], [6.88, 3.105, 19.259], [2.0, 6.91, 14.589], [2.605, 10.886, 16.798], [7.828, 3.909, 11.751], [10.267, 4.567, 18.186], [8.183, 0.448, 17.683], [4.003, 5.205, 15.882], [0.755, 1.535, 13.037], [1.654, 4.102, 15.616], [8.37, 6.48, 15.103], [0.766, 5.237, 14.317], [2.723, 8.518, 13.73], [4.62, 7.857, 14.359], [3.435, 8.351, 19.835], [6.544, 9.52, 14.302], [4.302, 0.384, 11.314], [5.262, 10.697, 17.954], [10.451, 0.852, 16.815], [8.69, 8.13, 14.239], [8.709, 3.106, 17.395], [5.173, 2.455, 14.537], [6.804, 9.683, 17.836]]}, "run_times": ["melt and quench of 2 cells with the learned potential PET-MAD, 64 runs (167 atoms): 2,151 to 11,276 s each on 4 vCPUs (AMD EPYC, Intel Xeon).", "r²SCAN relaxation, 127 runs (167 atoms): 520 to 3,984 s each on 16 vCPUs (AMD EPYC, Intel Xeon).", "HSE06 single point, 4 runs (167 atoms): 663 to 1,108 s each on 16 vCPUs (AMD EPYC, Intel Xeon)."]}